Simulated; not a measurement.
{"formula": "InGaAs2", "space_group": "R3m", "property": "infrared spectrum", "method": {"name": "r²SCAN+rVV10, from the harmonic vibrations at Γ and the Born charges, with the response to a field in r²SCAN", "program": "dft", "known_error": "In our tests of r²SCAN on 200 measured infrared and Raman lines of 41 crystals, half of the frequencies were within 1.6% and nine in ten within 7%, soft ones worst, but no intensity was compared with a measurement."}, "notes": ["By symmetry, the optical modes are 3A1 + 3E, seen in both Raman and infrared spectra.", "Only a few kinds of bond are examined in naming a mode's motion, so it may also stretch others.", "The lines are at their harmonic, transverse frequencies. Stability away from Γ wasn't calculated. Intensities are areas, averaged over directions and for a mole of the formula as it's written. A relative one has the largest as 100. Brackets give the direction of the field that is absorbed. Only the main shares of the kinetic energy are given."], "caution": "Some of these results are doubtful; see the notes after them.", "values": {"infrared_active_lines": 6, "strongest_line_cm-1": null}, "structure": {"cell": {"a": 4.147, "c": 20.384}, "sites": [["In", "3a", 0, 0, 0], ["Ga", "3a", 0, 0, 0.4995], ["As", "3a", 0, 0, 0.1291], ["As", "3a", 0, 0, 0.619]], "relaxed_in": "r²SCAN+rVV10", "starting_structure": "a calculated one from the Alexandria database"}, "ground_state": {"method": "r²SCAN+rVV10", "program": "dft", "energy_above_hull_meV_per_atom": 34, "magnetic_order": "none"}, "notes_on_the_results": {"notes": ["In r²SCAN+rVV10 the least direct gap is only 0.16 eV, under our limit of 0.3 eV, below which the response to a field may not be converged. So the spectrum's numbers are only as calculated, and none but the number of lines counts as a value.", "The Born charges, as means over directions and each element's atoms, are 2.48 for In, 2.32 for Ga and −2.40 for As. A line's dipole needn't follow from the mean Born charges, since their principal values run from −2.78 to −1.88 for As.", "The highest longitudinal wave lies at 270 cm⁻¹.", "The remaining notes are on the crystal's structure and ground state.", "Another structure of this formula, one from Alexandria in space group I-42d, lies 25 meV per atom below the crystal.", "In r²SCAN+rVV10, a gap as narrow as this crystal's is often half the real one, or less."]}, "run_times": {"this_property": ["r²SCAN+rVV10 finite-difference Γ-point phonons with their ground state (4 atoms, 392 k-points): 26 s on 16 vCPUs (AMD EPYC).", "r²SCAN DFPT permittivity and Born charges with their ground state (4 atoms, 392 k-points, 1,568-point k-mesh for the density and further k-points of its own for the field's response): 50 s on 16 vCPUs (AMD EPYC).", "Together these used 20 vCPU-minutes."]}}